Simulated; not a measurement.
{"formula": "HfTa2Mo", "space_group": "Immm", "property": "optical response and colour of a metal", "method": {"name": "r²SCAN", "program": "dft", "known_error": "In our tests on 21 metals, its reflectance near 633 nm missed the measured one by 4 percentage points in the median, but by 19 to 28 in copper, TiN and AuAl₂, and in an earlier test by 38 in VN."}, "notes": ["The spectrum is that of independent particles, without local fields or spin–orbit coupling. The free electrons' damping isn't calculated, but taken as 0.1 eV. The transitions between bands are smeared by 0.1 eV, and their lifetimes, which would smooth peaks and dips, are left out.", "A reflectance is a flat surface's at normal incidence, and the colour is that of its mirror reflection in daylight. They and ε are means over polarisations. The film is free-standing and has that mean ε, and the sunlight is AM1.5G. The sphere is far smaller than the wavelength, and a value for a range is a mean over photon energy. The dip is the lowest clear local minimum from 390 to 750 nm, and its place is only rough.", "The lowest plasmon is taken as the first energy at which ε₁ rises through zero with an ε₂ under 2, or under 5 if that zero is sharp. The strongest peak of energy loss can lie far higher. Over 8 eV ε₁ often grazes zero, so the plasmon can be many eV wide, and another zero could have counted. Its energy hasn't been tested against measurement."], "structure": {"cell": {"a": 3.282, "b": 4.731, "c": 9.406}, "sites": [["Hf", "2a", 0, 0, 0], ["Ta", "4j", 0.5, 0, 0.2691], ["Mo", "2c", 0.5, 0.5, 0]], "relaxed_in": "r²SCAN", "starting_structure": "a calculated one from the Alexandria database"}, "values": {"unscreened_plasma_energy_of_free_electrons_eV": 5.83, "least_unscreened_plasma_energy_over_polarisations_eV": 4.86, "polarisation_of_plasmon_and_onset": "along a", "lowest_plasmon_eV": 14.11, "interband_onset_eV": null, "reflectance_percent": {"450 nm": 48, "550 nm": 50, "633 nm": 53, "650 nm": 54}, "permittivity_at_633_nm": {"ε1": 0.76, "ε2": 18}, "dip_in_reflectance": {"wavelength_nm": 500, "reflectance_percent": 47}, "interband_ε2": {"0.5 eV": 72, "0.75 eV": 36, "1 eV": 25, "1.25 eV": 25, "1.5 eV": 21, "2 eV": 18, "3 eV": 17, "5 eV": 14}, "colour_CIELAB": {"L*": 76, "a*": 3, "b*": 2, "C*": 3}, "sunlight_absorbed_by_an_opaque_piece_percent": 39, "daylight_through_a_10_nm_film_percent": 25, "width_of_hyperbolic_range_eV": 0.0, "absorption_of_a_small_sphere_in_water_um2_per_um3": {"400 to 700 nm": 13, "700 to 1350 nm": 5.3}, "mean_interband_ε2_from_800_to_2500_nm": 32}, "ground_state": {"method": "r²SCAN", "program": "dft", "energy_above_hull_meV_per_atom": 58, "magnetic_order": "none"}, "notes_on_the_results": {"notes": ["The free electrons' plasma energy is 5.83 eV (7.0 along a, 5.4 along b and 4.9 along c). The plasmon is given for light polarised along a, where the crystal conducts best. That polarisation's ε₁ first rises through zero at 2.10 eV, but with an ε₂ of 14 that is too damped to count as a plasmon. The lowest zero that is sharp, or has little loss, is the plasmon at 14.11 eV.", "For light polarised along a, the ε₂ of the transitions between bands is already over 1 at 0.3 eV, the lowest energy that is looked at, so no onset is given. A clear window, in which it stays under 1 just above the plasmon, is looked for only where the plasmon lies under 5 eV.", "At 633 nm, by axis, ε is −2.9 + 14i along a, −2.7 + 15i along b and 7.9 + 25i along c.", "The absorption of a small sphere of it in water has no strong, clear peak between 0.5 and 5 eV, but rises to 38 μm² per μm³ by 5 eV. The sphere's plasmon needs ε₁ near −3.5 and a small ε₂.", "From 1.40 eV to 2.17 eV, ε₁ is negative for one polarisation and positive for another, and that is the widest of several such stretches. But to count as hyperbolic it has to be larger in size than ε₂ in both, and no such range is 0.05 eV wide. Within that stretch it comes nearest at 1.84 eV, where ε is −5.2 + 16i along a, −6.0 + 16i along b and 8.5 + 23i along c."]}, "run_times": {"this_property": ["r²SCAN single point with independent-particle optics (4 atoms, 960 k-points, 480-point k-mesh for the optics, 78 bands, k·p interpolation between the k-points): 59 s on 4 vCPUs (AMD EPYC)."]}}